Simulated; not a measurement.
{"formula": "Sc3Zr2Zn3", "space_group": "Immm", "property": "optical response and colour of a metal", "method": {"name": "r²SCAN", "program": "dft", "known_error": "In our tests on 21 metals, its reflectance near 633 nm missed the measured one by 4 percentage points in the median, but by 19 to 28 in copper, TiN and AuAl₂, and in an earlier test by 38 in VN."}, "notes": ["The spectrum is that of independent particles, without local fields or spin–orbit coupling. The free electrons' damping isn't calculated, but taken as 0.1 eV. The transitions between bands are smeared by 0.1 eV, and their lifetimes, which would smooth peaks and dips, are left out.", "A reflectance is a flat surface's at normal incidence, and the colour is that of its mirror reflection in daylight. They and ε are means over polarisations. The film is free-standing and has that mean ε, and the sunlight is AM1.5G. The sphere is far smaller than the wavelength, and a value for a range is a mean over photon energy.", "The lowest plasmon is taken as the first energy at which ε₁ rises through zero with an ε₂ under 2, or under 5 if that zero is sharp. The strongest peak of energy loss can lie far higher. Over 8 eV ε₁ often grazes zero, so the plasmon can be many eV wide, and another zero could have counted. Its energy hasn't been tested against measurement."], "structure": {"cell": {"a": 3.315, "b": 4.779, "c": 20.003}, "sites": [["Sc", "2a", 0, 0, 0], ["Sc", "4j", 0.5, 0, 0.3782], ["Zr", "4i", 0, 0, 0.2307], ["Zn", "2c", 0.5, 0.5, 0], ["Zn", "4j", 0.5, 0, 0.1128]], "relaxed_in": "r²SCAN", "starting_structure": "a calculated one from the Alexandria database"}, "values": {"unscreened_plasma_energy_of_free_electrons_eV": 3.13, "least_unscreened_plasma_energy_over_polarisations_eV": 2.56, "polarisation_of_plasmon_and_onset": "along a", "lowest_plasmon_eV": 14.05, "interband_onset_eV": null, "reflectance_percent": {"450 nm": 51, "550 nm": 56, "633 nm": 53, "650 nm": 53}, "permittivity_at_633_nm": {"ε1": 1.5, "ε2": 21}, "interband_ε2": {"0.5 eV": 61, "0.75 eV": 41, "1 eV": 31, "1.25 eV": 28, "1.5 eV": 23, "2 eV": 21, "3 eV": 14, "5 eV": 7.0}, "colour_CIELAB": {"L*": 79, "a*": -3, "b*": 3, "C*": 4}, "sunlight_absorbed_by_an_opaque_piece_percent": 42, "daylight_through_a_10_nm_film_percent": 22, "width_of_hyperbolic_range_eV": 0.0, "absorption_of_a_small_sphere_in_water_um2_per_um3": {"400 to 700 nm": 15, "700 to 1350 nm": 5.6}, "mean_interband_ε2_from_800_to_2500_nm": 34}, "ground_state": {"method": "r²SCAN", "program": "dft", "energy_above_hull_meV_per_atom": 35, "magnetic_order": "none"}, "notes_on_the_results": {"notes": ["The free electrons' plasma energy is 3.13 eV (3.9 along a, 2.8 along b and 2.6 along c). The plasmon is given for light polarised along a, where the crystal conducts best. That polarisation's ε₁ first rises through zero at 0.91 eV, but with an ε₂ of 28 that is too damped to count as a plasmon. The lowest zero that is sharp, or has little loss, is the plasmon at 14.05 eV.", "For light polarised along a, the ε₂ of the transitions between bands is already over 1 at 0.3 eV, the lowest energy that is looked at, so no onset is given. A clear window, in which it stays under 1 just above the plasmon, is looked for only where the plasmon lies under 5 eV.", "At 633 nm, depending on the polarisation, it reflects 53% along a, 55% along b and 50% along c, a contrast of 6 points by the unrounded values.", "The absorption of a small sphere of it in water has no strong, clear peak between 0.5 and 5 eV, but rises to 72 μm² per μm³ by 5 eV. The sphere's plasmon needs ε₁ near −3.5 and a small ε₂.", "From 0.92 eV to 1.71 eV, ε₁ is negative for one polarisation and positive for another, and that is the widest of several such stretches. But to count as hyperbolic it has to be larger in size than ε₂ in both, and no such range is 0.05 eV wide. Within that stretch it comes nearest at 1.28 eV, where ε is 4.6 + 27i along a, 1.7 + 31i along b and −7.7 + 28i along c."]}, "run_times": {"this_property": ["r²SCAN single point with independent-particle optics (8 atoms, 405 k-points, 119 bands, k·p interpolation between the k-points): 1.7 min on 4 vCPUs (AMD EPYC)."]}}